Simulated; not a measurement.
{"formula": "Sr2ZrSnO6", "space_group": "P2_1/c", "property": "refractive index and optical absorption", "method": {"name": "r²SCAN by independent particles, moved to HSE06's gap, without excitons, local fields, phonons or spin–orbit coupling", "program": "dft", "known_error": "In our tests on 54 crystals with direct gaps over 1.2 eV, it missed the refractive index measured below the gap by 3% on average, while Abbe numbers were about a quarter too high, and absorption near the edge was often only half the measured."}, "notes": ["The remaining notes are on the crystal's structure and ground state.", "The gap in r²SCAN is typically 20 to 30% too narrow, by our tests."], "structure": {"cell": {"a": 5.761, "b": 5.783, "c": 9.977, "beta": 125.22}, "sites": [["Sr", "4e", 0.2561, 0.026, 0.7504], ["Zr", "2a", 0, 0, 0], ["Sn", "2d", 0.5, 0, 0.5], ["O", "4e", 0.1842, 0.014, 0.2517], ["O", "4e", 0.256, 0.7172, 0.0357], ["O", "4e", 0.3188, 0.22, 0.0352]], "relaxed_in": "r²SCAN", "starting_structure": "a calculated one from the Alexandria database"}, "values": {"refractive_index_at_long_wavelengths": 1.93, "electronic_permittivity": 3.73, "refractive_index_at_589_nm": 1.96, "birefringence_at_long_wavelengths": 0.009, "birefringence_at_589_nm": 0.01, "abbe_number": 44, "onset_of_direct_absorption_at_1_per_μm_eV": 6.36, "onset_above_band_gap_eV": 0.43, "onset_of_direct_absorption_at_10_per_μm_eV": 6.68, "direct_absorption_at_589_nm_per_μm": 0, "efficiency_of_an_ideal_solar_cell_0.5_μm_thick_by_direct_absorption_percent": 0.0}, "ground_state": {"method": "r²SCAN", "program": "dft", "energy_above_hull_meV_per_atom": 0, "magnetic_order": "none"}, "notes_on_the_results": {"notes": ["Every transition is moved up by 1.07 eV, which makes the least direct gap 6.00 eV, as in HSE06. The band gap in HSE06 is 5.93 eV, and without phonons nothing is absorbed between the two.", "The transition across r²SCAN's least direct gap, at Γ, is forbidden or nearly so: its Kane energy 2|p|²/m is under 0.01 eV. The first transition at that point whose mean Kane energy is 1 eV or more lies 0.60 eV higher.", "Direct absorption that is under 1 per μm, but can still matter in a thick piece, begins at the least direct gap of 6.00 eV.", "The polarisations' onsets lie close together: their spread, from where one reaches 1 per μm to where all do, is 0.06 eV.", "Up to 13 eV, the mean ε₂, smoothed, has peaks of 6.9 at 7.1 eV, 4.8 at 9.8 eV and 4.7 at 11.5 eV.", "The onsets share the error of HSE06's gap. In our tests on crystals other than halides to which it gave 4 to 6 eV, HSE06 missed 14 measured band gaps by 0.4 eV on average, nearly always too narrow, and 28 edges of absorption by as much, either way."]}, "run_times": {"this_property": ["HSE06 single point with band energies (20 atoms, 24 k-points, bands at 6 k-points): 24 s on 16 vCPUs (AMD EPYC).", "r²SCAN single point with independent-particle optics, 2 runs (20 atoms, 75 k-points): 28 s (1 k-point for the optics, 68 empty bands) and 9.0 min (89 empty bands) on 4 vCPUs (AMD EPYC).", "Together these used 44 vCPU-minutes."]}}